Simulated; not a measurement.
{"formula": "KLiScCl5", "space_group": "C2/c", "property": "Bader charges", "method": {"name": "r²SCAN+rVV10, with Bader's analysis of the density", "program": "our DFT code", "known_error": "In our tests on over 100 crystals, our DFT code's and VASP's mean charges of an element differed by 0.01 e in the median, and by about 0.3 e at most, in perchlorates, where our DFT code's match a calculation with all the electrons."}, "notes": ["Sites are numbered by element in the order of the structure's list, and are given only where an element's atoms differ by 0.05 e or more.", "A Bader charge is not an oxidation state: in a salt it's usually smaller, and in an alloy it also counts how the atoms share the space.", "Our own script averages the atoms' charges, and gives any maximum of the density on a bond between two like atoms of a non-metal or metalloid to those atoms.", "The remaining notes are on the crystal's structure and ground state.", "The gap of a halide in r²SCAN+rVV10 is typically 25 to 35% too narrow, by our tests."], "structure": {"cell": {"a": 8.258, "b": 11.453, "c": 9.338, "beta": 110.92}, "sites": [["K", "4e", 0, 0.3502, 0.25], ["Li", "4e", 0, 0.6876, 0.25], ["Sc", "4a", 0, 0, 0], ["Cl", "4e", 0, 0.0776, 0.25], ["Cl", "8f", 0.1102, 0.1953, 0.6037], ["Cl", "8f", 0.1968, 0.4329, 0.942]], "relaxed_in": "r²SCAN+rVV10", "starting_structure": "a calculated one from the Alexandria database"}, "values": {"mean_charges_e": {"K": 0.88, "Li": 0.9, "Sc": 2.03, "Cl": -0.76}, "charges_of_unlike_sites_e": {"Cl1": -0.72, "Cl2": -0.77, "Cl3": -0.78}, "mean_basin_volumes_Å3": {"K": 22.0, "Li": 3.6, "Sc": 9.6, "Cl": 34.0}}, "ground_state": {"method": "r²SCAN+rVV10", "program": "our DFT code", "energy_above_hull_meV_per_atom": 28, "magnetic_order": "none"}, "run_times": {"this_property": ["Our DFT code, r²SCAN+rVV10 single point with Bader charges (16 atoms, 100 k-points): 13 s on 16 vCPUs (Intel Xeon)."]}}